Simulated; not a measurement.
{"material": "amorphous Si₇₄P₂₆ oxide", "nominal_atomic_percent": {"O": 68.05, "P": 8.31, "Si": 23.64}, "how_its_cells_were_made": "The learned potential PET-MAD-S 1.6 cooled 6 melts of about 98 atoms (starting temperature 4300 to 4500 K) at 95 to 99 K/ps, with its pressure corrected to DFT's, to 45% of their starting temperature, and then to 300 K in a few ps. VASP, in r²SCAN+rVV10 without spin, then relaxed each glass's atoms and volume at 0 K. Springs kept the hot anions from pairing. So fast a quench leaves more disorder than a real glass has, and the composition may really crystallise or unmix.", "cell": "Number 4 of 6. One cell's values scatter about the glass's.", "atoms_in_the_cell": {"O": 66, "P": 8, "Si": 23}, "structure": {"method": "A learned potential's quench, last relaxed in r²SCAN+rVV10 by our DFT code.", "cubic_cell_side_angstrom": 11.406, "positions_angstrom": {"O": [[2.37, 7.87, 0.98], [9.66, 6.78, 10.3], [10.79, 4.98, 2.22], [8.31, 8.33, 6.81], [9.28, 7.35, 2.18], [9.87, 8.94, 8.92], [7.68, 6.82, 4.65], [6.91, 0.41, 2.3], [7.03, 10.82, 11.19], [6.93, 2.87, 5.92], [11.3, 5.41, 4.6], [5.13, 4.29, 1.46], [8.83, 1.22, 4.98], [9.54, 11.08, 6.86], [9.76, 8.98, 0.2], [1.02, 9.15, 5.03], [0.57, 8.19, 10.46], [9.18, 0.38, 1.01], [8.87, 4.52, 0.53], [7.57, 10.19, 8.69], [9.99, 8.15, 4.77], [3.25, 0.34, 9.79], [10.36, 10.76, 4.59], [5.48, 10.87, 6.79], [11.08, 1.98, 0.11], [6.09, 2.34, 3.54], [2.09, 10.67, 3.18], [6.18, 0.96, 9.28], [0.0, 4.31, 7.0], [6.29, 6.32, 2.39], [9.33, 3.18, 9.96], [8.28, 4.71, 3.11], [5.09, 6.51, 0.16], [3.01, 8.24, 3.55], [4.32, 2.98, 5.45], [6.97, 3.41, 9.3], [6.0, 4.8, 4.45], [7.07, 2.89, 0.34], [9.67, 2.63, 2.28], [9.41, 3.72, 5.39], [10.29, 0.85, 9.24], [5.12, 9.97, 9.65], [4.75, 2.87, 10.57], [1.24, 6.42, 2.85], [8.0, 9.53, 1.81], [4.73, 2.67, 7.96], [1.27, 10.24, 0.64], [9.59, 6.14, 6.38], [3.81, 6.1, 2.34], [8.9, 2.1, 7.42], [7.59, 7.64, 9.17], [3.32, 10.04, 7.89], [3.31, 0.78, 6.58], [0.02, 1.62, 6.98], [2.88, 9.22, 10.16], [1.47, 3.89, 3.26], [7.7, 7.61, 0.22], [3.46, 9.98, 5.47], [7.9, 10.26, 5.01], [7.49, 5.45, 10.25], [0.46, 2.96, 9.18], [11.3, 9.38, 2.69], [2.27, 3.06, 7.16], [0.07, 0.61, 2.24], [4.97, 1.68, 1.47], [4.69, 0.19, 3.54]], "P": [[4.03, 10.8, 6.64], [8.76, 8.32, 1.24], [3.62, 10.38, 9.42], [0.57, 5.04, 3.23], [5.1, 5.86, 1.46], [5.57, 1.07, 2.79], [9.02, 11.11, 5.33], [8.09, 6.8, 10.35]], "Si": [[2.61, 7.18, 2.42], [10.07, 1.01, 7.65], [9.36, 4.21, 2.0], [7.97, 3.8, 10.64], [10.99, 9.28, 4.28], [10.44, 4.87, 5.86], [3.67, 2.37, 6.81], [10.41, 8.26, 10.28], [6.48, 10.87, 9.67], [7.11, 5.68, 3.66], [7.77, 11.05, 1.18], [8.85, 7.38, 5.62], [2.43, 9.55, 4.31], [5.66, 2.49, 9.25], [10.64, 2.28, 10.01], [0.84, 10.62, 2.16], [8.48, 2.53, 5.93], [1.78, 8.89, 11.31], [5.48, 2.96, 0.58], [8.35, 8.85, 8.3], [5.78, 3.26, 4.86], [10.34, 1.43, 1.44], [0.72, 2.98, 7.58]]}}, "density": {"method": "The volume that VASP's r²SCAN+rVV10 gave after the learned potential's quench.", "known_error": "It was 4% from the measured density (root mean square) in 45 oxide glasses and dense films.", "caution": "Some of these results are doubtful; see the notes after them.", "g_per_cm3": 2.18, "notes_on_the_results": {"caution": ["In this cell, 9.4% of the volume lies over 2.2 Å from any atom, where another cell of this glass has 2%. Such holes can put the density, the conductivity and the dielectric constants far under a dense film's."]}}, "thermal_conductivity": {"method": "Calculated by the harmonic theory of Allen and Feldman, in r²SCAN+rVV10 without spin, by our plane-wave PAW DFT code. That relaxed the cell's atoms again at its volume, to 0.003 eV/Å, and found its force constants by perturbation theory, at 500 eV and Γ. They were interpolated to 4×4×4 wavevectors, with the long-ranged forces of the Born charges. A mode's diffusivity sums its couplings to the others by the heat flux, and we gave that sum's delta function a Gaussian's standard deviation of 1.6 meV, which is four spacings of the lower half of the modes. The modes have Bose–Einstein statistics, and the structure is frozen at every temperature. Anharmonicity, the long free paths of sound waves, any electrons' heat and a film's interfaces are left out.", "known_error": "It usually reads low, and it failed its check on films. For about 55 bulk oxide glasses at room temperature, it gave a median 0.8 of the measured value, and 0.65 to 1.1 for eight in ten. About a quarter of those were measured as diffusivities, which we multiplied by our own heat capacities. For 19 oxide and nitride films the median was 0.8 too, but that range was 0.5 to 1.6, and it predicted the changes between one laboratory's films no better than assuming none. In–Zn and In–Ga–Zn oxides read 0.45 to 0.75, and no oxide of Hf or Zr could be checked. Other temperatures are nearly unchecked, and the cold values can be much lower still, as Si₃N₄'s was at 100 K.", "at_300_k_w_per_m_k": 0.757, "along_x_y_and_z_at_300_k_w_per_m_k": [0.733, 0.749, 0.79], "by_temperature_w_per_m_k": {"100 K": 0.382, "150 K": 0.524, "200 K": 0.625, "250 K": 0.7, "300 K": 0.757, "400 K": 0.838, "500 K": 0.889, "600 K": 0.923}}, "dielectric_response": {"method": "Perturbation theory in r²SCAN+rVV10 by our DFT code, on a shifted 2×2×2 mesh, with the ions' part from the harmonic modes at Γ. One soft mode can dominate that part in a cell.", "known_error": "These weren't themselves checked against measurements. In 356 oxide cells both constants were a median 2% above those of a method in VASP, whose static constant erred by about 25% against measured oxides. That one was 1.6 to 1.8 times too high for five of nine films with much La or Zr, and only 0.4 to 0.6 of the four highest measured constants, those of Nb₂O₅, SrTa₂O₆, LaLuO₃ and a bismuth borate.", "electronic_dielectric_constant": 2.11, "static_dielectric_constant": 3.81, "mean_born_charges_e": {"O": -1.54, "P": 3.35, "Si": 3.26}}, "run_times": ["r²SCAN+rVV10 relaxation, perturbation theory with a field and Allen–Feldman sums in our DFT code (97 atoms): 610 s on 16 vCPUs (AMD EPYC)."]}